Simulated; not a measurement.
{"material": "amorphous Lu₁O₁.₂₉N₀.₁₄ on 4H-SiC", "family": "amorphous insulators on GaN and silicon carbide", "design": {"channel": "4H-SiC", "host": "Lu", "guest": null, "share": 0.5, "nitrogen": 0.1}, "what": "one periodic stack of amorphous Lu₁O₁.₂₉N₀.₁₄ and 4H-SiC(0001), with two interfaces", "formula": "Lu39C120H24N7O60Si120", "method": "Quenched from the melt with the learned potential PET-MAD, and partly relaxed in r²SCAN with the channel's inner planes held. The barriers use this stack's line-up, HSE06 edges for the channel, and dielectric-dependent PBE0 edges for the vibrating glass. The channel is two mirrored halves, whose backs are capped with hydrogen and face each other across a gap.", "check_against_measurements": {"summary": "Barriers for holes were compared with 18 photoemission values from three groups, mostly of simple oxides on GaN. A change of insulator within one group's values was 0.63 eV off, against 1.03 eV for predicting no change, but among the metal oxides alone it was hardly better than predicting no change. Barriers for electrons failed the same check (1.6 eV off, no better than no change), and oxynitrides, the interface's own dipole and the other properties are unchecked.", "properties": {"barrier for holes": {"bar": "missed, with an error in a change of 0.63 eV, where 0.5 was allowed and predicting no change gives 1.03", "least_change_taken_as_resolved": "0.65 eV"}}, "failed": {"barrier for electrons": "an error in a change of 1.63 eV, against a bar of 0.50 and 1.60 for predicting no change"}}, "known_limit": "Against 12 measured cases on GaN and SiC, ten of this method's conduction edges were within about 0.8 eV, as often high as low. MgO's was about 3 eV too low, and that of an oxide of Al and Ti 1.5 eV too high. So a change in the barrier for electrons between insulators was no better than predicting none.", "caveats": ["By our own rule, a cell is partly crystallised if its cations' strongest Bragg peak is over half a perfect crystal's. Glassy ones have 0.15 to 0.4 of it, and some lie between.", "The hybrid's gaps of these glasses can miss those of real films by about 2 eV either way. Silica's is 9.9 eV against a measured 8.9 (Afanas'ev and Stesmans, 2000), and MgO's barriers on GaN are 2.3 eV for holes and 0.1 for electrons, against a measured 1.2 and 2.8 (Supardan and colleagues, 2019)."], "quench_ps": 13.8, "partly_crystallised": false, "strongest_bragg_peak_of_the_cations": 0.277, "barriers_ev": {"electrons": -0.27, "holes": 1.304}, "r2scan_gap_at_one_k_point_ev": 2.207, "largest_force_left_ev_angstrom": 0.101, "structure_from_learned_potential": {"lattice_angstrom": [[9.228, 5.328, 0.0], [-9.228, 5.328, 0.0], [0.0, 0.0, 44.762]], "sites_fractional": [["Si", 0.9973, 0.5031, 0.6112], ["Si", 0.1651, 0.8327, 0.6119], ["Si", 0.0017, 0.0012, 0.6152], ["Si", 0.1664, 0.3368, 0.6131], ["Si", 0.3309, 0.6658, 0.6107], ["Si", 0.3309, 0.168, 0.6121], ["Si", 0.4958, 0.4982, 0.6106], ["Si", 0.6653, 0.835, 0.6134], ["Si", 0.4988, 0.0003, 0.6125], ["Si", 0.6611, 0.333, 0.6118], ["Si", 0.8282, 0.6629, 0.6129], ["Si", 0.8312, 0.1716, 0.614], ["C", 0.165, 0.6677, 0.5975], ["C", 0.3321, 0.0006, 0.5987], ["C", 0.1635, 0.1669, 0.5991], ["C", 0.3306, 0.4996, 0.5972], ["C", 0.4999, 0.8344, 0.5983], ["C", 0.4964, 0.3323, 0.5974], ["C", 0.6646, 0.6683, 0.5987], ["C", 0.8343, 0.0031, 0.601], ["C", 0.665, 0.1672, 0.5985], ["C", 0.8291, 0.499, 0.5977], ["C", 0.9971, 0.8336, 0.5995], ["C", 0.9982, 0.3347, 0.5991], ["Si", 0.1663, 0.6669, 0.5556], ["Si", 0.3332, 0.0002, 0.5561], ["Si", 0.1657, 0.1663, 0.5565], ["Si", 0.3326, 0.4995, 0.5555], ["Si", 0.5003, 0.8336, 0.556], ["Si", 0.4992, 0.3329, 0.5556], ["Si", 0.6665, 0.6674, 0.5562], ["Si", 0.8339, 0.0007, 0.557], ["Si", 0.6666, 0.1668, 0.5561], ["Si", 0.8325, 0.4998, 0.5558], ["Si", 0.9994, 0.8338, 0.5566], ["Si", 0.9994, 0.3332, 0.5563], ["C", 0.1667, 0.5, 0.542], ["C", 0.3333, 0.8333, 0.542], ["C", 0.1667, 1.0, 0.542], ["C", 0.3333, 0.3333, 0.542], ["C", 0.5, 0.6667, 0.542], ["C", 0.5, 0.1667, 0.542], ["C", 0.6667, 0.5, 0.542], ["C", 0.8333, 0.8333, 0.542], ["C", 0.6667, 1.0, 0.542], ["C", 0.8333, 0.3333, 0.542], ["C", 0.0, 0.6667, 0.542], ["C", 0.0, 0.1667, 0.542], ["Si", 0.1667, 0.5, 0.4997], ["Si", 0.3333, 0.8333, 0.4997], ["Si", 0.1667, 1.0, 0.4997], ["Si", 0.3333, 0.3333, 0.4997], ["Si", 0.5, 0.6667, 0.4997], ["Si", 0.5, 0.1667, 0.4997], ["Si", 0.6667, 0.5, 0.4997], ["Si", 0.8333, 0.8333, 0.4997], ["Si", 0.6667, 1.0, 0.4997], ["Si", 0.8333, 0.3333, 0.4997], ["Si", 0.0, 0.6667, 0.4997], ["Si", 0.0, 0.1667, 0.4997], ["C", 0.1667, 0.6667, 0.4856], ["C", 0.3333, 0.0, 0.4856], ["C", 0.1667, 0.1667, 0.4856], ["C", 0.3333, 0.5, 0.4856], ["C", 0.5, 0.8333, 0.4856], ["C", 0.5, 0.3333, 0.4856], ["C", 0.6667, 0.6667, 0.4856], ["C", 0.8333, 0.0, 0.4856], ["C", 0.6667, 0.1667, 0.4856], ["C", 0.8333, 0.5, 0.4856], ["C", 0.0, 0.8333, 0.4856], ["C", 0.0, 0.3333, 0.4856], ["Si", 0.1667, 0.6667, 0.4435], ["Si", 0.3333, 0.0, 0.4435], ["Si", 0.1667, 0.1667, 0.4435], ["Si", 0.3333, 0.5, 0.4435], ["Si", 0.5, 0.8333, 0.4435], ["Si", 0.5, 0.3333, 0.4435], ["Si", 0.6667, 0.6667, 0.4435], ["Si", 0.8333, 0.0, 0.4435], ["Si", 0.6667, 0.1667, 0.4435], ["Si", 0.8333, 0.5, 0.4435], ["Si", 0.0, 0.8333, 0.4435], ["Si", 0.0, 0.3333, 0.4435], ["C", 1.0, 0.5, 0.4295], ["C", 0.1667, 0.8333, 0.4295], ["C", 0.0, 0.0, 0.4295], ["C", 0.1667, 0.3333, 0.4295], ["C", 0.3333, 0.6667, 0.4295], ["C", 0.3333, 0.1667, 0.4295], ["C", 0.5, 0.5, 0.4295], ["C", 0.6667, 0.8333, 0.4295], ["C", 0.5, 1.0, 0.4295], ["C", 0.6667, 0.3333, 0.4295], ["C", 0.8333, 0.6667, 0.4295], ["C", 0.8333, 0.1667, 0.4295], ["Si", 1.0, 0.5, 0.3872], ["Si", 0.1667, 0.8333, 0.3872], ["Si", 0.0, 0.0, 0.3872], ["Si", 0.1667, 0.3333, 0.3872], ["Si", 0.3333, 0.6667, 0.3872], ["Si", 0.3333, 0.1667, 0.3872], ["Si", 0.5, 0.5, 0.3872], ["Si", 0.6667, 0.8333, 0.3872], ["Si", 0.5, 1.0, 0.3872], ["Si", 0.6667, 0.3333, 0.3872], ["Si", 0.8333, 0.6667, 0.3872], ["Si", 0.8333, 0.1667, 0.3872], ["C", 0.1667, 0.6667, 0.3731], ["C", 0.3333, 0.0, 0.3731], ["C", 0.1667, 0.1667, 0.3731], ["C", 0.3333, 0.5, 0.3731], ["C", 0.5, 0.8333, 0.3731], ["C", 0.5, 0.3333, 0.3731], ["C", 0.6667, 0.6667, 0.3731], ["C", 0.8333, 0.0, 0.3731], ["C", 0.6667, 0.1667, 0.3731], ["C", 0.8333, 0.5, 0.3731], ["C", 0.0, 0.8333, 0.3731], ["C", 0.0, 0.3333, 0.3731], ["H", 0.1667, 0.6667, 0.3492], ["H", 0.3333, 0.0, 0.3492], ["H", 0.1667, 0.1667, 0.3492], ["H", 0.3333, 0.5, 0.3492], ["H", 0.5, 0.8333, 0.3492], ["H", 0.5, 0.3333, 0.3492], ["H", 0.6667, 0.6667, 0.3492], ["H", 0.8333, 0.0, 0.3492], ["H", 0.6667, 0.1667, 0.3492], ["H", 0.8333, 0.5, 0.3492], ["H", 0.0, 0.8333, 0.3492], ["H", 0.0, 0.3333, 0.3492], ["Si", 0.9963, 0.5012, 0.9978], ["Si", 0.1648, 0.839, 0.9958], ["Si", 0.9912, 0.9933, 0.0006], ["Si", 0.1655, 0.329, 0.0005], ["Si", 0.3241, 0.6602, 0.9994], ["Si", 0.3435, 0.1693, 0.0013], ["Si", 0.4966, 0.5018, 0.9999], ["Si", 0.6638, 0.832, 0.9993], ["Si", 0.5037, 0.001, 0.0008], ["Si", 0.6671, 0.334, 0.0021], ["Si", 0.8249, 0.6611, 0.9984], ["Si", 0.8319, 0.1654, 0.001], ["C", 0.1631, 0.6695, 0.0124], ["C", 0.3342, 0.9989, 0.0136], ["C", 0.1662, 0.1613, 0.0129], ["C", 0.3291, 0.497, 0.0142], ["C", 0.496, 0.8287, 0.0131], ["C", 0.5016, 0.338, 0.015], ["C", 0.6637, 0.6669, 0.0136], ["C", 0.829, 0.9975, 0.0145], ["C", 0.6673, 0.1671, 0.0153], ["C", 0.8325, 0.501, 0.0142], ["C", 0.9948, 0.8291, 0.0127], ["C", 0.0002, 0.3339, 0.0133], ["Si", 0.1659, 0.6677, 0.0552], ["Si", 0.3329, 0.999, 0.0559], ["Si", 0.1665, 0.1655, 0.056], ["Si", 0.3325, 0.4996, 0.0563], ["Si", 0.499, 0.8321, 0.0559], ["Si", 0.5003, 0.3345, 0.0567], ["Si", 0.6665, 0.6669, 0.056], ["Si", 0.8323, 0.9991, 0.0565], ["Si", 0.6669, 0.1668, 0.0569], ["Si", 0.8339, 0.5009, 0.0561], ["Si", 0.9992, 0.8319, 0.0555], ["Si", 0.0003, 0.3341, 0.0559], ["C", 0.1667, 0.5, 0.0702], ["C", 0.3333, 0.8333, 0.0702], ["C", 0.1667, 1.0, 0.0702], ["C", 0.3333, 0.3333, 0.0702], ["C", 0.5, 0.6667, 0.0702], ["C", 0.5, 0.1667, 0.0702], ["C", 0.6667, 0.5, 0.0702], ["C", 0.8333, 0.8333, 0.0702], ["C", 0.6667, 1.0, 0.0702], ["C", 0.8333, 0.3333, 0.0702], ["C", 0.0, 0.6667, 0.0702], ["C", 0.0, 0.1667, 0.0702], ["Si", 0.1667, 0.5, 0.1125], ["Si", 0.3333, 0.8333, 0.1125], ["Si", 0.1667, 1.0, 0.1125], ["Si", 0.3333, 0.3333, 0.1125], ["Si", 0.5, 0.6667, 0.1125], ["Si", 0.5, 0.1667, 0.1125], ["Si", 0.6667, 0.5, 0.1125], ["Si", 0.8333, 0.8333, 0.1125], ["Si", 0.6667, 1.0, 0.1125], ["Si", 0.8333, 0.3333, 0.1125], ["Si", 0.0, 0.6667, 0.1125], ["Si", 0.0, 0.1667, 0.1125], ["C", 0.1667, 0.6667, 0.1266], ["C", 0.3333, 0.0, 0.1266], ["C", 0.1667, 0.1667, 0.1266], ["C", 0.3333, 0.5, 0.1266], ["C", 0.5, 0.8333, 0.1266], ["C", 0.5, 0.3333, 0.1266], ["C", 0.6667, 0.6667, 0.1266], ["C", 0.8333, 0.0, 0.1266], ["C", 0.6667, 0.1667, 0.1266], ["C", 0.8333, 0.5, 0.1266], ["C", 0.0, 0.8333, 0.1266], ["C", 0.0, 0.3333, 0.1266], ["Si", 0.1667, 0.6667, 0.1688], ["Si", 0.3333, 0.0, 0.1688], ["Si", 0.1667, 0.1667, 0.1688], ["Si", 0.3333, 0.5, 0.1688], ["Si", 0.5, 0.8333, 0.1688], ["Si", 0.5, 0.3333, 0.1688], ["Si", 0.6667, 0.6667, 0.1688], ["Si", 0.8333, 0.0, 0.1688], ["Si", 0.6667, 0.1667, 0.1688], ["Si", 0.8333, 0.5, 0.1688], ["Si", 0.0, 0.8333, 0.1688], ["Si", 0.0, 0.3333, 0.1688], ["C", 1.0, 0.5, 0.1827], ["C", 0.1667, 0.8333, 0.1827], ["C", 0.0, 0.0, 0.1827], ["C", 0.1667, 0.3333, 0.1827], ["C", 0.3333, 0.6667, 0.1827], ["C", 0.3333, 0.1667, 0.1827], ["C", 0.5, 0.5, 0.1827], ["C", 0.6667, 0.8333, 0.1827], ["C", 0.5, 1.0, 0.1827], ["C", 0.6667, 0.3333, 0.1827], ["C", 0.8333, 0.6667, 0.1827], ["C", 0.8333, 0.1667, 0.1827], ["Si", 1.0, 0.5, 0.225], ["Si", 0.1667, 0.8333, 0.225], ["Si", 0.0, 0.0, 0.225], ["Si", 0.1667, 0.3333, 0.225], ["Si", 0.3333, 0.6667, 0.225], ["Si", 0.3333, 0.1667, 0.225], ["Si", 0.5, 0.5, 0.225], ["Si", 0.6667, 0.8333, 0.225], ["Si", 0.5, 1.0, 0.225], ["Si", 0.6667, 0.3333, 0.225], ["Si", 0.8333, 0.6667, 0.225], ["Si", 0.8333, 0.1667, 0.225], ["C", 0.1667, 0.6667, 0.2391], ["C", 0.3333, 0.0, 0.2391], ["C", 0.1667, 0.1667, 0.2391], ["C", 0.3333, 0.5, 0.2391], ["C", 0.5, 0.8333, 0.2391], ["C", 0.5, 0.3333, 0.2391], ["C", 0.6667, 0.6667, 0.2391], ["C", 0.8333, 0.0, 0.2391], ["C", 0.6667, 0.1667, 0.2391], ["C", 0.8333, 0.5, 0.2391], ["C", 0.0, 0.8333, 0.2391], ["C", 0.0, 0.3333, 0.2391], ["H", 0.1667, 0.6667, 0.263], ["H", 0.3333, 0.0, 0.263], ["H", 0.1667, 0.1667, 0.263], ["H", 0.3333, 0.5, 0.263], ["H", 0.5, 0.8333, 0.263], ["H", 0.5, 0.3333, 0.263], ["H", 0.6667, 0.6667, 0.263], ["H", 0.8333, 0.0, 0.263], ["H", 0.6667, 0.1667, 0.263], ["H", 0.8333, 0.5, 0.263], ["H", 0.0, 0.8333, 0.263], ["H", 0.0, 0.3333, 0.263], ["O", 0.9769, 0.9949, 0.9634], ["Lu", 0.5657, 0.1998, 0.743], ["Lu", 0.4435, 0.4025, 0.811], ["O", 0.3633, 0.6944, 0.7061], ["O", 0.8735, 0.7014, 0.7197], ["O", 0.6825, 0.2042, 0.8515], ["Lu", 0.6684, 0.5535, 0.7426], ["O", 0.3623, 0.0324, 0.7665], ["Lu", 0.8218, 0.0012, 0.9317], ["O", 0.1914, 0.611, 0.7607], ["O", 0.3283, 0.6595, 0.647], ["O", 0.2914, 0.9748, 0.8586], ["O", 0.01, 0.3111, 0.7868], ["Lu", 0.1676, 0.6257, 0.6809], ["O", 0.6644, 0.0221, 0.9072], ["O", 0.834, 0.8827, 0.8888], ["O", 0.165, 0.8283, 0.6488], ["Lu", 0.3385, 0.9969, 0.6802], ["N", 0.3336, 0.1678, 0.7065], ["O", 0.6979, 0.9933, 0.8089], ["O", 0.311, 0.6345, 0.9627], ["O", 0.4514, 0.3507, 0.8584], ["O", 0.6644, 0.3326, 0.9658], ["Lu", 0.2752, 0.1949, 0.7519], ["Lu", 0.1774, 0.1328, 0.9446], ["N", 0.5101, 0.5327, 0.7108], ["O", 0.3892, 0.549, 0.7895], ["N", 0.0548, 0.7781, 0.7821], ["O", 0.2276, 0.3775, 0.8327], ["O", 0.191, 0.3182, 0.7264], ["Lu", 0.5125, 0.3613, 0.6819], ["O", 0.3293, 0.1706, 0.6491], ["Lu", 0.0625, 0.9447, 0.8753], ["Lu", 0.7266, 0.229, 0.9324], ["Lu", 0.226, 0.9549, 0.8085], ["O", 0.5251, 0.0105, 0.9646], ["O", 0.37, 0.7941, 0.9093], ["Lu", 0.7245, 0.0089, 0.8614], ["O", 0.0131, 0.0007, 0.6535], ["Lu", 0.8316, 0.3676, 0.6774], ["Lu", 0.3492, 0.5486, 0.7404], ["O", 0.9236, 0.1963, 0.8455], ["O", 0.1566, 0.5055, 0.8866], ["O", 0.7374, 0.1781, 0.7614], ["Lu", 0.0645, 0.163, 0.8128], ["Lu", 0.166, 0.5209, 0.8053], ["Lu", 0.8024, 0.2425, 0.8074], ["Lu", 0.9594, 0.867, 0.7539], ["O", 0.4961, 0.3537, 0.7656], ["Lu", 0.974, 0.2612, 0.7391], ["O", 0.8046, 0.6464, 0.9616], ["O", 0.652, 0.333, 0.6483], ["O", 0.6605, 0.8395, 0.6512], ["Lu", 0.9141, 0.3735, 0.8726], ["O", 0.4956, 0.814, 0.762], ["N", 0.1627, 0.8604, 0.9572], ["N", 0.0002, 0.4431, 0.7103], ["O", 0.6637, 0.8343, 0.9616], ["Lu", 0.5039, 0.7664, 0.8091], ["O", 0.0342, 0.9577, 0.8308], ["O", 0.4899, 0.4921, 0.647], ["O", 0.1696, 0.3151, 0.963], ["O", 0.7434, 0.7694, 0.7665], ["O", 0.8265, 0.1551, 0.9647], ["Lu", 0.672, 0.009, 0.6802], ["O", 0.5136, 0.018, 0.7112], ["Lu", 0.2391, 0.7387, 0.8717], ["O", 0.9949, 0.5115, 0.6477], ["O", 0.272, 0.1787, 0.8026], ["Lu", 0.9731, 0.6635, 0.9343], ["Lu", 0.587, 0.4208, 0.9336], ["O", 0.954, 0.482, 0.8289], ["Lu", 0.1674, 0.1975, 0.6806], ["N", 0.1592, 0.8008, 0.7073], ["Lu", 0.2808, 0.3772, 0.8771], ["Lu", 0.8756, 0.6156, 0.809], ["Lu", 0.9967, 0.5986, 0.7419], ["Lu", 0.493, 0.6529, 0.6748], ["O", 0.0504, 0.7445, 0.8881], ["O", 0.5717, 0.7772, 0.8548], ["O", 0.0311, 0.0849, 0.7646], ["Lu", 0.6626, 0.661, 0.8694], ["O", 0.4946, 0.5104, 0.9633], ["O", 0.9303, 0.2599, 0.9117], ["O", 0.6791, 0.3728, 0.7107], ["O", 0.5015, 0.9998, 0.6493], ["O", 0.8068, 0.4855, 0.7715], ["Lu", 0.3715, 0.9656, 0.9336], ["Lu", 0.4846, 0.1787, 0.8677], ["O", 0.1756, 0.1599, 0.8981], ["O", 0.3012, 0.7384, 0.8251], ["Lu", 0.3283, 0.841, 0.742], ["O", 0.8231, 0.6539, 0.6492], ["N", 0.9893, 0.5013, 0.9598], ["Lu", 0.7125, 0.9585, 0.7597], ["O", 0.6736, 0.5841, 0.8269], ["O", 0.8203, 0.1807, 0.6516], ["O", 0.501, 0.1892, 0.9138], ["O", 0.494, 0.5445, 0.9031], ["Lu", 0.4822, 0.7006, 0.9333], ["O", 0.1714, 0.3417, 0.6495], ["Lu", 0.9779, 0.7988, 0.6779], ["O", 0.7826, 0.442, 0.9065], ["O", 0.8228, 0.0528, 0.716], ["O", 0.3675, 0.1829, 0.9646], ["Lu", 0.1105, 0.4384, 0.9351]]}, "structure_after_r2scan": {"lattice_angstrom": [[9.228, 5.328, 0.0], [-9.228, 5.328, 0.0], [0.0, 0.0, 44.762]], "sites_fractional": [["Si", 0.0007, 0.5049, 0.6112], ["Si", 0.1684, 0.8334, 0.612], ["Si", 0.0038, 0.0021, 0.615], ["Si", 0.168, 0.3372, 0.6129], ["Si", 0.3337, 0.6661, 0.6105], ["Si", 0.3331, 0.1689, 0.6123], ["Si", 0.4975, 0.4979, 0.6107], ["Si", 0.6679, 0.8364, 0.6132], ["Si", 0.5013, 0.0009, 0.6126], ["Si", 0.6641, 0.3338, 0.612], ["Si", 0.8303, 0.6637, 0.6128], ["Si", 0.8333, 0.1728, 0.6138], ["C", 0.168, 0.6686, 0.5974], ["C", 0.3344, 0.0016, 0.5988], ["C", 0.1657, 0.1677, 0.5991], ["C", 0.3327, 0.4998, 0.5972], ["C", 0.5019, 0.8351, 0.5983], ["C", 0.499, 0.3329, 0.5975], ["C", 0.6662, 0.6687, 0.5988], ["C", 0.8363, 0.0041, 0.6009], ["C", 0.6668, 0.1678, 0.5985], ["C", 0.8317, 0.4999, 0.5979], ["C", 0.9996, 0.8341, 0.5996], ["C", 0.0001, 0.3358, 0.599], ["Si", 0.1668, 0.667, 0.5556], ["Si", 0.3336, 0.0003, 0.5563], ["Si", 0.1661, 0.1665, 0.5565], ["Si", 0.3328, 0.4995, 0.5556], ["Si", 0.5006, 0.8337, 0.5561], ["Si", 0.4997, 0.3329, 0.5557], ["Si", 0.6666, 0.6673, 0.5563], ["Si", 0.8342, 0.0009, 0.557], ["Si", 0.6668, 0.1669, 0.5563], ["Si", 0.8328, 0.4998, 0.556], ["Si", 0.9999, 0.8337, 0.5567], ["Si", 0.9997, 0.3334, 0.5564], ["C", 0.1667, 0.5, 0.542], ["C", 0.3333, 0.8333, 0.542], ["C", 0.1667, 1.0, 0.542], ["C", 0.3333, 0.3333, 0.542], ["C", 0.5, 0.6667, 0.542], ["C", 0.5, 0.1667, 0.542], ["C", 0.6667, 0.5, 0.542], ["C", 0.8333, 0.8333, 0.542], ["C", 0.6667, 1.0, 0.542], ["C", 0.8333, 0.3333, 0.542], ["C", 0.0, 0.6667, 0.542], ["C", 0.0, 0.1667, 0.542], ["Si", 0.1667, 0.5, 0.4997], ["Si", 0.3333, 0.8333, 0.4997], ["Si", 0.1667, 1.0, 0.4997], ["Si", 0.3333, 0.3333, 0.4997], ["Si", 0.5, 0.6667, 0.4997], ["Si", 0.5, 0.1667, 0.4997], ["Si", 0.6667, 0.5, 0.4997], ["Si", 0.8333, 0.8333, 0.4997], ["Si", 0.6667, 1.0, 0.4997], ["Si", 0.8333, 0.3333, 0.4997], ["Si", 0.0, 0.6667, 0.4997], ["Si", 0.0, 0.1667, 0.4997], ["C", 0.1667, 0.6667, 0.4856], ["C", 0.3333, 0.0, 0.4856], ["C", 0.1667, 0.1667, 0.4856], ["C", 0.3333, 0.5, 0.4856], ["C", 0.5, 0.8333, 0.4856], ["C", 0.5, 0.3333, 0.4856], ["C", 0.6667, 0.6667, 0.4856], ["C", 0.8333, 0.0, 0.4856], ["C", 0.6667, 0.1667, 0.4856], ["C", 0.8333, 0.5, 0.4856], ["C", 0.0, 0.8333, 0.4856], ["C", 0.0, 0.3333, 0.4856], ["Si", 0.1667, 0.6667, 0.4435], ["Si", 0.3333, 0.0, 0.4435], ["Si", 0.1667, 0.1667, 0.4435], ["Si", 0.3333, 0.5, 0.4435], ["Si", 0.5, 0.8333, 0.4435], ["Si", 0.5, 0.3333, 0.4435], ["Si", 0.6667, 0.6667, 0.4435], ["Si", 0.8333, 0.0, 0.4435], ["Si", 0.6667, 0.1667, 0.4435], ["Si", 0.8333, 0.5, 0.4435], ["Si", 0.0, 0.8333, 0.4435], ["Si", 0.0, 0.3333, 0.4435], ["C", 1.0, 0.5, 0.4295], ["C", 0.1667, 0.8333, 0.4295], ["C", 0.0, 0.0, 0.4295], ["C", 0.1667, 0.3333, 0.4295], ["C", 0.3333, 0.6667, 0.4295], ["C", 0.3333, 0.1667, 0.4295], ["C", 0.5, 0.5, 0.4295], ["C", 0.6667, 0.8333, 0.4295], ["C", 0.5, 1.0, 0.4295], ["C", 0.6667, 0.3333, 0.4295], ["C", 0.8333, 0.6667, 0.4295], ["C", 0.8333, 0.1667, 0.4295], ["Si", 1.0, 0.5, 0.3872], ["Si", 0.1667, 0.8333, 0.3872], ["Si", 0.0, 0.0, 0.3872], ["Si", 0.1667, 0.3333, 0.3872], ["Si", 0.3333, 0.6667, 0.3872], ["Si", 0.3333, 0.1667, 0.3872], ["Si", 0.5, 0.5, 0.3872], ["Si", 0.6667, 0.8333, 0.3872], ["Si", 0.5, 1.0, 0.3872], ["Si", 0.6667, 0.3333, 0.3872], ["Si", 0.8333, 0.6667, 0.3872], ["Si", 0.8333, 0.1667, 0.3872], ["C", 0.1667, 0.6667, 0.3731], ["C", 0.3333, 0.0, 0.3731], ["C", 0.1667, 0.1667, 0.3731], ["C", 0.3333, 0.5, 0.3731], ["C", 0.5, 0.8333, 0.3731], ["C", 0.5, 0.3333, 0.3731], ["C", 0.6667, 0.6667, 0.3731], ["C", 0.8333, 0.0, 0.3731], ["C", 0.6667, 0.1667, 0.3731], ["C", 0.8333, 0.5, 0.3731], ["C", 0.0, 0.8333, 0.3731], ["C", 0.0, 0.3333, 0.3731], ["H", 0.1667, 0.6667, 0.3492], ["H", 0.3333, 0.0, 0.3492], ["H", 0.1667, 0.1667, 0.3492], ["H", 0.3333, 0.5, 0.3492], ["H", 0.5, 0.8333, 0.3492], ["H", 0.5, 0.3333, 0.3492], ["H", 0.6667, 0.6667, 0.3492], ["H", 0.8333, 0.0, 0.3492], ["H", 0.6667, 0.1667, 0.3492], ["H", 0.8333, 0.5, 0.3492], ["H", 0.0, 0.8333, 0.3492], ["H", 0.0, 0.3333, 0.3492], ["Si", 0.998, 0.5007, 0.9978], ["Si", 0.1657, 0.8348, 0.9963], ["Si", 0.9971, 0.9964, 0.0001], ["Si", 0.1657, 0.3326, 0.0019], ["Si", 0.3303, 0.6621, 0.9987], ["Si", 0.3419, 0.1646, 0.0019], ["Si", 0.4953, 0.4951, 1.0], ["Si", 0.6673, 0.8318, 0.999], ["Si", 0.5031, 0.9971, 0.0006], ["Si", 0.6669, 0.3323, 0.0016], ["Si", 0.826, 0.6604, 0.9982], ["Si", 0.8323, 0.1648, 0.001], ["C", 0.1663, 0.6672, 0.0122], ["C", 0.3344, 0.9957, 0.0141], ["C", 0.1683, 0.1638, 0.0132], ["C", 0.3315, 0.4984, 0.0143], ["C", 0.4994, 0.8284, 0.0131], ["C", 0.5012, 0.3334, 0.0152], ["C", 0.6637, 0.6643, 0.013], ["C", 0.8324, 0.9976, 0.014], ["C", 0.6667, 0.1651, 0.0148], ["C", 0.8331, 0.5001, 0.0139], ["C", 0.996, 0.8292, 0.0123], ["C", 0.999, 0.3332, 0.0138], ["Si", 0.1666, 0.6671, 0.0551], ["Si", 0.3331, 0.9983, 0.0561], ["Si", 0.1669, 0.1658, 0.0562], ["Si", 0.3331, 0.5002, 0.0563], ["Si", 0.4995, 0.8318, 0.0558], ["Si", 0.5004, 0.3336, 0.0568], ["Si", 0.6664, 0.6664, 0.0557], ["Si", 0.8328, 0.9989, 0.0563], ["Si", 0.6666, 0.1665, 0.0566], ["Si", 0.8339, 0.5007, 0.0559], ["Si", 0.999, 0.8318, 0.0553], ["Si", 0.9997, 0.334, 0.0561], ["C", 0.1667, 0.5, 0.0702], ["C", 0.3333, 0.8333, 0.0702], ["C", 0.1667, 1.0, 0.0702], ["C", 0.3333, 0.3333, 0.0702], ["C", 0.5, 0.6667, 0.0702], ["C", 0.5, 0.1667, 0.0702], ["C", 0.6667, 0.5, 0.0702], ["C", 0.8333, 0.8333, 0.0702], ["C", 0.6667, 1.0, 0.0702], ["C", 0.8333, 0.3333, 0.0702], ["C", 0.0, 0.6667, 0.0702], ["C", 0.0, 0.1667, 0.0702], ["Si", 0.1667, 0.5, 0.1125], ["Si", 0.3333, 0.8333, 0.1125], ["Si", 0.1667, 1.0, 0.1125], ["Si", 0.3333, 0.3333, 0.1125], ["Si", 0.5, 0.6667, 0.1125], ["Si", 0.5, 0.1667, 0.1125], ["Si", 0.6667, 0.5, 0.1125], ["Si", 0.8333, 0.8333, 0.1125], ["Si", 0.6667, 1.0, 0.1125], ["Si", 0.8333, 0.3333, 0.1125], ["Si", 0.0, 0.6667, 0.1125], ["Si", 0.0, 0.1667, 0.1125], ["C", 0.1667, 0.6667, 0.1266], ["C", 0.3333, 0.0, 0.1266], ["C", 0.1667, 0.1667, 0.1266], ["C", 0.3333, 0.5, 0.1266], ["C", 0.5, 0.8333, 0.1266], ["C", 0.5, 0.3333, 0.1266], ["C", 0.6667, 0.6667, 0.1266], ["C", 0.8333, 0.0, 0.1266], ["C", 0.6667, 0.1667, 0.1266], ["C", 0.8333, 0.5, 0.1266], ["C", 0.0, 0.8333, 0.1266], ["C", 0.0, 0.3333, 0.1266], ["Si", 0.1667, 0.6667, 0.1688], ["Si", 0.3333, 0.0, 0.1688], ["Si", 0.1667, 0.1667, 0.1688], ["Si", 0.3333, 0.5, 0.1688], ["Si", 0.5, 0.8333, 0.1688], ["Si", 0.5, 0.3333, 0.1688], ["Si", 0.6667, 0.6667, 0.1688], ["Si", 0.8333, 0.0, 0.1688], ["Si", 0.6667, 0.1667, 0.1688], ["Si", 0.8333, 0.5, 0.1688], ["Si", 0.0, 0.8333, 0.1688], ["Si", 0.0, 0.3333, 0.1688], ["C", 1.0, 0.5, 0.1827], ["C", 0.1667, 0.8333, 0.1827], ["C", 0.0, 0.0, 0.1827], ["C", 0.1667, 0.3333, 0.1827], ["C", 0.3333, 0.6667, 0.1827], ["C", 0.3333, 0.1667, 0.1827], ["C", 0.5, 0.5, 0.1827], ["C", 0.6667, 0.8333, 0.1827], ["C", 0.5, 1.0, 0.1827], ["C", 0.6667, 0.3333, 0.1827], ["C", 0.8333, 0.6667, 0.1827], ["C", 0.8333, 0.1667, 0.1827], ["Si", 1.0, 0.5, 0.225], ["Si", 0.1667, 0.8333, 0.225], ["Si", 0.0, 0.0, 0.225], ["Si", 0.1667, 0.3333, 0.225], ["Si", 0.3333, 0.6667, 0.225], ["Si", 0.3333, 0.1667, 0.225], ["Si", 0.5, 0.5, 0.225], ["Si", 0.6667, 0.8333, 0.225], ["Si", 0.5, 1.0, 0.225], ["Si", 0.6667, 0.3333, 0.225], ["Si", 0.8333, 0.6667, 0.225], ["Si", 0.8333, 0.1667, 0.225], ["C", 0.1667, 0.6667, 0.2391], ["C", 0.3333, 0.0, 0.2391], ["C", 0.1667, 0.1667, 0.2391], ["C", 0.3333, 0.5, 0.2391], ["C", 0.5, 0.8333, 0.2391], ["C", 0.5, 0.3333, 0.2391], ["C", 0.6667, 0.6667, 0.2391], ["C", 0.8333, 0.0, 0.2391], ["C", 0.6667, 0.1667, 0.2391], ["C", 0.8333, 0.5, 0.2391], ["C", 0.0, 0.8333, 0.2391], ["C", 0.0, 0.3333, 0.2391], ["H", 0.1667, 0.6667, 0.263], ["H", 0.3333, 0.0, 0.263], ["H", 0.1667, 0.1667, 0.263], ["H", 0.3333, 0.5, 0.263], ["H", 0.5, 0.8333, 0.263], ["H", 0.5, 0.3333, 0.263], ["H", 0.6667, 0.6667, 0.263], ["H", 0.8333, 0.0, 0.263], ["H", 0.6667, 0.1667, 0.263], ["H", 0.8333, 0.5, 0.263], ["H", 0.0, 0.8333, 0.263], ["H", 0.0, 0.3333, 0.263], ["O", 0.9975, 0.0088, 0.9626], ["Lu", 0.588, 0.2115, 0.7438], ["Lu", 0.4669, 0.4251, 0.8114], ["O", 0.3803, 0.7071, 0.7057], ["O", 0.8914, 0.7043, 0.7187], ["O", 0.7015, 0.2187, 0.8522], ["Lu", 0.6907, 0.566, 0.742], ["O", 0.3874, 0.048, 0.7676], ["Lu", 0.8384, 0.0121, 0.9323], ["O", 0.2151, 0.6281, 0.7608], ["O", 0.3346, 0.6601, 0.6468], ["O", 0.307, 0.9972, 0.8586], ["O", 0.0334, 0.3314, 0.7866], ["Lu", 0.1813, 0.6382, 0.6807], ["O", 0.6716, 0.0168, 0.9084], ["O", 0.8553, 0.904, 0.8884], ["O", 0.1719, 0.8297, 0.649], ["Lu", 0.3485, 0.0053, 0.6807], ["N", 0.3444, 0.1779, 0.707], ["O", 0.7252, 0.0131, 0.8088], ["O", 0.3293, 0.647, 0.9613], ["O", 0.479, 0.3797, 0.8596], ["O", 0.6641, 0.332, 0.9652], ["Lu", 0.2967, 0.2162, 0.7519], ["Lu", 0.193, 0.1704, 0.9446], ["N", 0.5301, 0.5453, 0.7109], ["O", 0.4149, 0.5737, 0.7903], ["N", 0.0772, 0.7944, 0.7816], ["O", 0.2518, 0.4013, 0.8331], ["O", 0.2141, 0.339, 0.7278], ["Lu", 0.5233, 0.3668, 0.6823], ["O", 0.3314, 0.1717, 0.6493], ["Lu", 0.0843, 0.9704, 0.8753], ["Lu", 0.7421, 0.2429, 0.9317], ["Lu", 0.2473, 0.9704, 0.8083], ["O", 0.517, 0.9949, 0.964], ["O", 0.3721, 0.8292, 0.9076], ["Lu", 0.7483, 0.0288, 0.8617], ["O", 0.018, 0.0024, 0.6531], ["Lu", 0.8429, 0.3739, 0.6772], ["Lu", 0.3743, 0.5678, 0.7407], ["O", 0.9463, 0.2163, 0.8452], ["O", 0.1745, 0.5292, 0.8869], ["O", 0.7617, 0.1905, 0.7612], ["Lu", 0.086, 0.1801, 0.8126], ["Lu", 0.1879, 0.5408, 0.8056], ["Lu", 0.8254, 0.2621, 0.8069], ["Lu", 0.9928, 0.8821, 0.7512], ["O", 0.5184, 0.3697, 0.7663], ["Lu", 0.9934, 0.2761, 0.7387], ["O", 0.8065, 0.6442, 0.9607], ["O", 0.6588, 0.3346, 0.6485], ["O", 0.6675, 0.8432, 0.651], ["Lu", 0.9368, 0.3917, 0.8727], ["O", 0.5256, 0.8331, 0.7607], ["N", 0.1654, 0.8487, 0.9581], ["N", 0.0154, 0.4538, 0.7098], ["O", 0.6761, 0.8405, 0.9615], ["Lu", 0.522, 0.7931, 0.8088], ["O", 0.0533, 0.9756, 0.8307], ["O", 0.4906, 0.4896, 0.6471], ["O", 0.167, 0.33, 0.9645], ["O", 0.7771, 0.783, 0.7651], ["O", 0.8275, 0.1577, 0.9647], ["Lu", 0.6804, 0.0131, 0.68], ["O", 0.5288, 0.0341, 0.7108], ["Lu", 0.2456, 0.7603, 0.8705], ["O", 0.0034, 0.5182, 0.6478], ["O", 0.2944, 0.1986, 0.8033], ["Lu", 0.9839, 0.6727, 0.9341], ["Lu", 0.615, 0.4506, 0.9338], ["O", 0.9833, 0.5082, 0.8297], ["Lu", 0.1731, 0.2002, 0.68], ["N", 0.1755, 0.8135, 0.7084], ["Lu", 0.3071, 0.4062, 0.8776], ["Lu", 0.8957, 0.6351, 0.8085], ["Lu", 0.0162, 0.6072, 0.742], ["Lu", 0.5018, 0.656, 0.6739], ["O", 0.0611, 0.7662, 0.8881], ["O", 0.5915, 0.7994, 0.854], ["O", 0.0462, 0.0958, 0.7645], ["Lu", 0.6827, 0.6841, 0.8695], ["O", 0.486, 0.4827, 0.9638], ["O", 0.9461, 0.2689, 0.9114], ["O", 0.6925, 0.3817, 0.7109], ["O", 0.5064, 0.0003, 0.6493], ["O", 0.8281, 0.492, 0.773], ["Lu", 0.3686, 0.9898, 0.9355], ["Lu", 0.5034, 0.1999, 0.8681], ["O", 0.1997, 0.1881, 0.8976], ["O", 0.3192, 0.7686, 0.8237], ["Lu", 0.349, 0.8558, 0.7423], ["O", 0.826, 0.6567, 0.6492], ["N", 0.9912, 0.5014, 0.9595], ["Lu", 0.7463, 0.9717, 0.7599], ["O", 0.6949, 0.6036, 0.8271], ["O", 0.8253, 0.1839, 0.6513], ["O", 0.5206, 0.2122, 0.9139], ["O", 0.5147, 0.5844, 0.9038], ["Lu", 0.4988, 0.7577, 0.9301], ["O", 0.1713, 0.3403, 0.6493], ["Lu", 0.9863, 0.8017, 0.6767], ["O", 0.8086, 0.4574, 0.9058], ["O", 0.844, 0.0679, 0.7147], ["O", 0.3584, 0.1646, 0.965], ["Lu", 0.1286, 0.4604, 0.9353]]}, "definitions": "The barrier for holes is the channel's valence edge less the insulator's, and that for electrons is the insulator's conduction edge less the channel's. By our own rule, the glass's valence edge passes over one filled level for every 20 anions, which in oxides usually puts it 0.2 to 0.7 eV under the highest, and with nitrogen can put it further. Its conduction edge passes over up to as many empty levels that are spread over fewer than ten atoms.", "run_times": ["r²SCAN and HSE06 on the channel's crystal (8 atoms): 8 s on 16 vCPUs (Intel Xeon).", "melt, quench and vibrations of the glass with PET-MAD, 6 runs (102 atoms): 1,807 to 3,813 s each on 4 vCPUs (AMD EPYC).", "r²SCAN relaxation of the glass in the DFT code, 6 runs (102 atoms): 217 to 695 s each on 16 vCPUs (AMD EPYC).", "levels of the glass in the DFT code, once with HSE06 and twice with dielectric-dependent PBE0, 6 runs (102 atoms): 584 to 1,230 s each on 16 vCPUs (AMD EPYC, Intel Xeon).", "melt and quench of the insulator on the channel with PET-MAD, 10 runs (274 atoms): 590 to 1,756 s each on 16 vCPUs (AMD EPYC, Intel Xeon).", "r²SCAN relaxation of the stack in the DFT code, 10 runs (370 atoms): 278 to 887 s each on 16 vCPUs (AMD EPYC, Intel Xeon)."]}